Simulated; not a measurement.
{"formula": "TlCaScBr6", "space_group": "P-31c", "property": "Bader charges", "method": {"name": "r²SCAN+rVV10, with Bader's analysis of the density", "program": "our DFT code", "known_error": "In our tests on over 100 crystals, our DFT code's and VASP's mean charges of an element differed by 0.01 e in the median, and by about 0.3 e at most, in perchlorates, where our DFT code's match a calculation with all the electrons."}, "notes": ["A Bader charge is not an oxidation state: in a salt it's usually smaller, and in an alloy it also counts how the atoms share the space.", "Our own script averages the atoms' charges, and gives any maximum of the density on a bond between two like atoms of a non-metal or metalloid to those atoms.", "The values leave out spin–orbit coupling.", "The remaining notes are on the crystal's structure and ground state.", "The gap of a halide in r²SCAN+rVV10 is typically 25 to 35% too narrow, by our tests."], "structure": {"cell": {"a": 7.213, "c": 13.596}, "sites": [["Tl", "2b", 0, 0, 0], ["Ca", "2c", "1/3", "2/3", 0.25], ["Sc", "2d", "2/3", "1/3", 0.25], ["Br", "12i", 0.0229, 0.3839, 0.6347]], "relaxed_in": "r²SCAN+rVV10", "starting_structure": "a calculated one from the Alexandria database"}, "values": {"mean_charges_e": {"Tl": 0.73, "Ca": 1.56, "Sc": 1.93, "Br": -0.7}, "mean_basin_volumes_Å3": {"Tl": 32.7, "Ca": 13.7, "Sc": 10.4, "Br": 40.6}}, "ground_state": {"method": "r²SCAN+rVV10", "program": "our DFT code", "energy_above_hull_meV_per_atom": 29, "magnetic_order": "none"}, "notes_on_the_results": {"notes": ["The basins leave out 2% of the cell, where the density is under 0.001 electrons per bohr³."]}, "run_times": {"this_property": ["Our DFT code, r²SCAN+rVV10 single point with Bader charges (18 atoms, 75 k-points): 17 s on 16 vCPUs (Intel Xeon)."]}}